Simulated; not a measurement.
{"material": "amorphous Sr₀.₉Ga₀.₁O₁.₀₅ on GaN", "family": "amorphous insulators on GaN and silicon carbide", "design": {"channel": "GaN", "host": "Sr", "guest": "Ga", "share": 0.1, "nitrogen": 0}, "what": "one periodic stack of amorphous Sr₀.₉Ga₀.₁O₁.₀₅ and GaN(0001), with two interfaces", "formula": "Ga126Sr49H18N120O67", "method": "Quenched from the melt with the learned potential PET-MAD, and partly relaxed in r²SCAN with the channel's inner planes held. The barriers use this stack's line-up, HSE06 edges for the channel, and dielectric-dependent PBE0 edges for the vibrating glass. The channel is two mirrored halves, whose backs are capped with hydrogen and face each other across a gap.", "check_against_measurements": {"summary": "Barriers for holes were compared with 18 photoemission values from three groups, mostly of simple oxides on GaN. A change of insulator within one group's values was 0.63 eV off, against 1.03 eV for predicting no change, but among the metal oxides alone it was hardly better than predicting no change. Barriers for electrons failed the same check (1.6 eV off, no better than no change), and oxynitrides, the interface's own dipole and the other properties are unchecked.", "properties": {"barrier for holes": {"bar": "missed, with an error in a change of 0.63 eV, where 0.5 was allowed and predicting no change gives 1.03", "least_change_taken_as_resolved": "0.65 eV"}}, "failed": {"barrier for electrons": "an error in a change of 1.63 eV, against a bar of 0.50 and 1.60 for predicting no change"}}, "known_limit": "Against 12 measured cases on GaN and SiC, ten of this method's conduction edges were within about 0.8 eV, as often high as low. MgO's was about 3 eV too low, and that of an oxide of Al and Ti 1.5 eV too high. So a change in the barrier for electrons between insulators was no better than predicting none.", "caveats": ["By our own rule, a cell is partly crystallised if its cations' strongest Bragg peak is over half a perfect crystal's. Glassy ones have 0.15 to 0.4 of it, and some lie between.", "The hybrid's gaps of these glasses can miss those of real films by about 2 eV either way. Silica's is 9.9 eV against a measured 8.9 (Afanas'ev and Stesmans, 2000), and MgO's barriers on GaN are 2.3 eV for holes and 0.1 for electrons, against a measured 1.2 and 2.8 (Supardan and colleagues, 2019)."], "quench_ps": 13.8, "partly_crystallised": false, "strongest_bragg_peak_of_the_cations": 0.355, "barriers_ev": {"electrons": 1.139, "holes": 0.236}, "r2scan_gap_at_one_k_point_ev": 1.648, "largest_force_left_ev_angstrom": 0.225, "structure_from_learned_potential": {"lattice_angstrom": [[9.567, 5.524, 0.0], [-9.567, 5.524, 0.0], [0.0, 0.0, 52.836]], "sites_fractional": [["Ga", 0.9884, 0.4929, 0.5327], ["Ga", 0.1696, 0.8333, 0.5244], ["Ga", 0.0005, 0.0019, 0.5237], ["Ga", 0.1764, 0.3362, 0.5344], ["Ga", 0.3264, 0.6724, 0.5326], ["Ga", 0.3262, 0.1546, 0.5339], ["Ga", 0.5111, 0.5015, 0.5342], ["Ga", 0.6609, 0.8273, 0.5315], ["Ga", 0.5065, 0.0012, 0.5303], ["Ga", 0.6655, 0.3315, 0.5231], ["Ga", 0.8397, 0.6741, 0.5329], ["Ga", 0.8369, 0.1645, 0.5334], ["N", 0.1544, 0.6588, 0.5181], ["N", 0.3385, 0.9987, 0.518], ["N", 0.1695, 0.1687, 0.519], ["N", 0.3408, 0.5058, 0.5215], ["N", 0.4978, 0.8317, 0.5185], ["N", 0.4924, 0.3248, 0.5201], ["N", 0.6722, 0.6681, 0.5192], ["N", 0.83, 0.9963, 0.5188], ["N", 0.6755, 0.169, 0.5178], ["N", 0.8298, 0.5036, 0.5183], ["N", 0.0044, 0.8371, 0.5171], ["N", 0.0042, 0.3321, 0.5209], ["Ga", 0.1657, 0.6636, 0.4812], ["Ga", 0.3358, 0.0019, 0.4811], ["Ga", 0.1692, 0.1698, 0.4816], ["Ga", 0.3347, 0.5012, 0.4836], ["Ga", 0.4992, 0.8322, 0.482], ["Ga", 0.4967, 0.3331, 0.4819], ["Ga", 0.667, 0.6666, 0.4825], ["Ga", 0.8303, 0.9994, 0.4813], ["Ga", 0.6683, 0.1652, 0.4808], ["Ga", 0.8356, 0.5029, 0.4812], ["Ga", 0.999, 0.832, 0.48], ["Ga", 0.001, 0.3329, 0.4833], ["N", 0.0, 0.5, 0.4698], ["N", 0.1667, 0.8333, 0.4698], ["N", 0.0, 0.0, 0.4698], ["N", 0.1667, 0.3333, 0.4698], ["N", 0.3333, 0.6667, 0.4698], ["N", 0.3333, 0.1667, 0.4698], ["N", 0.5, 0.5, 0.4698], ["N", 0.6667, 0.8333, 0.4698], ["N", 0.5, 0.0, 0.4698], ["N", 0.6667, 0.3333, 0.4698], ["N", 0.8333, 0.6667, 0.4698], ["N", 0.8333, 0.1667, 0.4698], ["Ga", 0.0, 0.5, 0.4327], ["Ga", 0.1667, 0.8333, 0.4327], ["Ga", 0.0, 0.0, 0.4327], ["Ga", 0.1667, 0.3333, 0.4327], ["Ga", 0.3333, 0.6667, 0.4327], ["Ga", 0.3333, 0.1667, 0.4327], ["Ga", 0.5, 0.5, 0.4327], ["Ga", 0.6667, 0.8333, 0.4327], ["Ga", 0.5, 0.0, 0.4327], ["Ga", 0.6667, 0.3333, 0.4327], ["Ga", 0.8333, 0.6667, 0.4327], ["Ga", 0.8333, 0.1667, 0.4327], ["N", 0.1667, 0.6667, 0.4206], ["N", 0.3333, 1.0, 0.4206], ["N", 0.1667, 0.1667, 0.4206], ["N", 0.3333, 0.5, 0.4206], ["N", 0.5, 0.8333, 0.4206], ["N", 0.5, 0.3333, 0.4206], ["N", 0.6667, 0.6667, 0.4206], ["N", 0.8333, 1.0, 0.4206], ["N", 0.6667, 0.1667, 0.4206], ["N", 0.8333, 0.5, 0.4206], ["N", 0.0, 0.8333, 0.4206], ["N", 1.0, 0.3333, 0.4206], ["Ga", 0.1667, 0.6667, 0.3836], ["Ga", 0.3333, 1.0, 0.3836], ["Ga", 0.1667, 0.1667, 0.3836], ["Ga", 0.3333, 0.5, 0.3836], ["Ga", 0.5, 0.8333, 0.3836], ["Ga", 0.5, 0.3333, 0.3836], ["Ga", 0.6667, 0.6667, 0.3836], ["Ga", 0.8333, 1.0, 0.3836], ["Ga", 0.6667, 0.1667, 0.3836], ["Ga", 0.8333, 0.5, 0.3836], ["Ga", 0.0, 0.8333, 0.3836], ["Ga", 1.0, 0.3333, 0.3836], ["N", 0.0, 0.5, 0.3714], ["N", 0.1667, 0.8333, 0.3714], ["N", 0.0, 0.0, 0.3714], ["N", 0.1667, 0.3333, 0.3714], ["N", 0.3333, 0.6667, 0.3714], ["N", 0.3333, 0.1667, 0.3714], ["N", 0.5, 0.5, 0.3714], ["N", 0.6667, 0.8333, 0.3714], ["N", 0.5, 0.0, 0.3714], ["N", 0.6667, 0.3333, 0.3714], ["N", 0.8333, 0.6667, 0.3714], ["N", 0.8333, 0.1667, 0.3714], ["Ga", 0.0, 0.5, 0.3344], ["Ga", 0.1667, 0.8333, 0.3344], ["Ga", 0.0, 0.0, 0.3344], ["Ga", 0.1667, 0.3333, 0.3344], ["Ga", 0.3333, 0.6667, 0.3344], ["Ga", 0.3333, 0.1667, 0.3344], ["Ga", 0.5, 0.5, 0.3344], ["Ga", 0.6667, 0.8333, 0.3344], ["Ga", 0.5, 0.0, 0.3344], ["Ga", 0.6667, 0.3333, 0.3344], ["Ga", 0.8333, 0.6667, 0.3344], ["Ga", 0.8333, 0.1667, 0.3344], ["N", 0.1667, 0.6667, 0.3223], ["N", 0.3333, 1.0, 0.3223], ["N", 0.1667, 0.1667, 0.3223], ["N", 0.3333, 0.5, 0.3223], ["N", 0.5, 0.8333, 0.3223], ["N", 0.5, 0.3333, 0.3223], ["N", 0.6667, 0.6667, 0.3223], ["N", 0.8333, 1.0, 0.3223], ["N", 0.6667, 0.1667, 0.3223], ["N", 0.8333, 0.5, 0.3223], ["N", 0.0, 0.8333, 0.3223], ["N", 1.0, 0.3333, 0.3223], ["H", 0.3333, 1.0, 0.303], ["H", 0.1667, 0.1667, 0.303], ["H", 0.3333, 0.5, 0.303], ["H", 0.5, 0.8333, 0.303], ["H", 0.6667, 0.6667, 0.303], ["H", 0.6667, 0.1667, 0.303], ["H", 0.8333, 0.5, 0.303], ["H", 0.0, 0.8333, 0.303], ["H", 1.0, 0.3333, 0.303], ["Ga", 0.992, 0.4937, 0.9965], ["Ga", 0.1819, 0.8296, 0.997], ["Ga", 0.9912, 0.0091, 0.999], ["Ga", 0.1665, 0.3359, 0.9983], ["Ga", 0.3464, 0.6642, 0.999], ["Ga", 0.3188, 0.1563, 0.9987], ["Ga", 0.4979, 0.4983, 0.01], ["Ga", 0.6597, 0.8294, 0.0091], ["Ga", 0.5159, 0.0024, 0.9986], ["Ga", 0.6605, 0.3303, 0.998], ["Ga", 0.8384, 0.6728, 0.9967], ["Ga", 0.8423, 0.156, 0.9998], ["N", 0.1689, 0.6574, 0.0103], ["N", 0.3427, 0.0015, 0.0106], ["N", 0.16, 0.1672, 0.0121], ["N", 0.3302, 0.4959, 0.0143], ["N", 0.4959, 0.8327, 0.0142], ["N", 0.491, 0.326, 0.0126], ["N", 0.6691, 0.6655, 0.0129], ["N", 0.8266, 0.9906, 0.0156], ["N", 0.6786, 0.1722, 0.0113], ["N", 0.8292, 0.5024, 0.0104], ["N", 0.0086, 0.8417, 0.0086], ["N", 0.9988, 0.3316, 0.0111], ["Ga", 0.1659, 0.6648, 0.0477], ["Ga", 0.3342, 0.9996, 0.048], ["Ga", 0.1663, 0.1674, 0.0488], ["Ga", 0.3293, 0.4993, 0.0506], ["Ga", 0.4964, 0.8335, 0.0507], ["Ga", 0.499, 0.3284, 0.0499], ["Ga", 0.6701, 0.667, 0.0511], ["Ga", 0.8353, 0.0019, 0.0515], ["Ga", 0.6688, 0.1676, 0.0483], ["Ga", 0.8334, 0.5001, 0.0477], ["Ga", 0.0025, 0.8353, 0.0473], ["Ga", 0.0, 0.3342, 0.0482], ["N", 0.0, 0.5, 0.0613], ["N", 0.1667, 0.8333, 0.0613], ["N", 0.0, 0.0, 0.0613], ["N", 0.1667, 0.3333, 0.0613], ["N", 0.3333, 0.6667, 0.0613], ["N", 0.3333, 0.1667, 0.0613], ["N", 0.5, 0.5, 0.0613], ["N", 0.6667, 0.8333, 0.0613], ["N", 0.5, 0.0, 0.0613], ["N", 0.6667, 0.3333, 0.0613], ["N", 0.8333, 0.6667, 0.0613], ["N", 0.8333, 0.1667, 0.0613], ["Ga", 0.0, 0.5, 0.0983], ["Ga", 0.1667, 0.8333, 0.0983], ["Ga", 0.0, 0.0, 0.0983], ["Ga", 0.1667, 0.3333, 0.0983], ["Ga", 0.3333, 0.6667, 0.0983], ["Ga", 0.3333, 0.1667, 0.0983], ["Ga", 0.5, 0.5, 0.0983], ["Ga", 0.6667, 0.8333, 0.0983], ["Ga", 0.5, 0.0, 0.0983], ["Ga", 0.6667, 0.3333, 0.0983], ["Ga", 0.8333, 0.6667, 0.0983], ["Ga", 0.8333, 0.1667, 0.0983], ["N", 0.1667, 0.6667, 0.1104], ["N", 0.3333, 1.0, 0.1104], ["N", 0.1667, 0.1667, 0.1104], ["N", 0.3333, 0.5, 0.1104], ["N", 0.5, 0.8333, 0.1104], ["N", 0.5, 0.3333, 0.1104], ["N", 0.6667, 0.6667, 0.1104], ["N", 0.8333, 1.0, 0.1104], ["N", 0.6667, 0.1667, 0.1104], ["N", 0.8333, 0.5, 0.1104], ["N", 0.0, 0.8333, 0.1104], ["N", 1.0, 0.3333, 0.1104], ["Ga", 0.1667, 0.6667, 0.1475], ["Ga", 0.3333, 1.0, 0.1475], ["Ga", 0.1667, 0.1667, 0.1475], ["Ga", 0.3333, 0.5, 0.1475], ["Ga", 0.5, 0.8333, 0.1475], ["Ga", 0.5, 0.3333, 0.1475], ["Ga", 0.6667, 0.6667, 0.1475], ["Ga", 0.8333, 1.0, 0.1475], ["Ga", 0.6667, 0.1667, 0.1475], ["Ga", 0.8333, 0.5, 0.1475], ["Ga", 0.0, 0.8333, 0.1475], ["Ga", 1.0, 0.3333, 0.1475], ["N", 0.0, 0.5, 0.1596], ["N", 0.1667, 0.8333, 0.1596], ["N", 0.0, 0.0, 0.1596], ["N", 0.1667, 0.3333, 0.1596], ["N", 0.3333, 0.6667, 0.1596], ["N", 0.3333, 0.1667, 0.1596], ["N", 0.5, 0.5, 0.1596], ["N", 0.6667, 0.8333, 0.1596], ["N", 0.5, 0.0, 0.1596], ["N", 0.6667, 0.3333, 0.1596], ["N", 0.8333, 0.6667, 0.1596], ["N", 0.8333, 0.1667, 0.1596], ["Ga", 0.0, 0.5, 0.1966], ["Ga", 0.1667, 0.8333, 0.1966], ["Ga", 0.0, 0.0, 0.1966], ["Ga", 0.1667, 0.3333, 0.1966], ["Ga", 0.3333, 0.6667, 0.1966], ["Ga", 0.3333, 0.1667, 0.1966], ["Ga", 0.5, 0.5, 0.1966], ["Ga", 0.6667, 0.8333, 0.1966], ["Ga", 0.5, 0.0, 0.1966], ["Ga", 0.6667, 0.3333, 0.1966], ["Ga", 0.8333, 0.6667, 0.1966], ["Ga", 0.8333, 0.1667, 0.1966], ["N", 0.1667, 0.6667, 0.2087], ["N", 0.3333, 1.0, 0.2087], ["N", 0.1667, 0.1667, 0.2087], ["N", 0.3333, 0.5, 0.2087], ["N", 0.5, 0.8333, 0.2087], ["N", 0.5, 0.3333, 0.2087], ["N", 0.6667, 0.6667, 0.2087], ["N", 0.8333, 1.0, 0.2087], ["N", 0.6667, 0.1667, 0.2087], ["N", 0.8333, 0.5, 0.2087], ["N", 0.0, 0.8333, 0.2087], ["N", 1.0, 0.3333, 0.2087], ["H", 0.3333, 1.0, 0.228], ["H", 0.1667, 0.1667, 0.228], ["H", 0.3333, 0.5, 0.228], ["H", 0.5, 0.8333, 0.228], ["H", 0.6667, 0.6667, 0.228], ["H", 0.6667, 0.1667, 0.228], ["H", 0.8333, 0.5, 0.228], ["H", 0.0, 0.8333, 0.228], ["H", 1.0, 0.3333, 0.228], ["Sr", 0.9577, 0.4684, 0.647], ["O", 0.7538, 0.1634, 0.7974], ["O", 0.5147, 0.489, 0.7288], ["Sr", 0.8187, 0.3947, 0.8201], ["Ga", 0.8812, 0.7508, 0.8212], ["Sr", 0.9904, 0.5716, 0.7606], ["O", 0.7243, 0.566, 0.8178], ["O", 0.1595, 0.9694, 0.6894], ["Sr", 0.6526, 0.4823, 0.6511], ["O", 0.6429, 0.8247, 0.5662], ["O", 0.8256, 0.6483, 0.7421], ["O", 0.3792, 0.4821, 0.7884], ["Sr", 0.6897, 0.7566, 0.7178], ["Sr", 0.6585, 0.6338, 0.7751], ["O", 0.75, 0.0519, 0.8532], ["O", 0.194, 0.5481, 0.6195], ["O", 0.2865, 0.6963, 0.5649], ["Sr", 0.836, 0.0189, 0.7662], ["Sr", 0.3598, 0.9493, 0.7083], ["O", 0.8238, 0.7009, 0.963], ["O", 0.9323, 0.6548, 0.9052], ["Sr", 0.7769, 0.4815, 0.9371], ["O", 0.3296, 0.5834, 0.902], ["O", 0.0344, 0.7314, 0.812], ["Sr", 0.6988, 0.4134, 0.5881], ["O", 0.5408, 0.6078, 0.6257], ["O", 0.5674, 0.1491, 0.7272], ["Ga", 0.4348, 0.4925, 0.8993], ["Ga", 0.3997, 0.4546, 0.7011], ["Sr", 0.0794, 0.6912, 0.5889], ["O", 0.5628, 0.5106, 0.5671], ["Sr", 0.1034, 0.7877, 0.8736], ["O", 0.838, 0.1301, 0.5676], ["Sr", 0.4207, 0.0629, 0.9451], ["O", 0.9696, 0.4818, 0.962], ["O", 0.2739, 0.1405, 0.9647], ["Sr", 0.4339, 0.8401, 0.8945], ["Sr", 0.7838, 0.1836, 0.7068], ["Sr", 0.396, 0.586, 0.5875], ["O", 0.2025, 0.73, 0.7355], ["Sr", 0.6635, 0.1444, 0.6449], ["O", 0.1971, 0.3725, 0.9646], ["Sr", 0.7613, 0.1334, 0.9371], ["Sr", 0.1592, 0.538, 0.7073], ["Ga", 0.942, 0.1098, 0.6388], ["O", 0.399, 0.1941, 0.7869], ["O", 0.1973, 0.9034, 0.6195], ["O", 0.6641, 0.9167, 0.9134], ["O", 0.2234, 0.8153, 0.9638], ["Sr", 0.4576, 0.3746, 0.8235], ["O", 0.3702, 0.8881, 0.7936], ["O", 0.609, 0.263, 0.8485], ["Sr", 0.3021, 0.7733, 0.6453], ["Sr", 0.7884, 0.2542, 0.8772], ["Sr", 0.1239, 0.0876, 0.5956], ["O", 0.5931, 0.5597, 0.9197], ["O", 0.2673, 0.9466, 0.9069], ["Sr", 0.8333, 0.9602, 0.8827], ["O", 0.4814, 0.4517, 0.8682], ["O", 0.92, 0.4263, 0.724], ["O", 0.6015, 0.3158, 0.9655], ["Sr", 0.9946, 0.73, 0.7065], ["Sr", 0.9264, 0.1127, 0.8205], ["Sr", 0.7486, 0.7319, 0.5952], ["O", 0.9209, 0.0888, 0.9718], ["Sr", 0.337, 0.1278, 0.6567], ["Sr", 0.4396, 0.2057, 0.8861], ["Sr", 0.1067, 0.1829, 0.9368], ["Sr", 0.4143, 0.0371, 0.5967], ["O", 0.6099, 0.8034, 0.7583], ["O", 0.6316, 0.2279, 0.9119], ["O", 0.9312, 0.4667, 0.5657], ["O", 0.4255, 0.6538, 0.9687], ["O", 0.4352, 0.3595, 0.6757], ["O", 0.8804, 0.883, 0.7999], ["Sr", 0.643, 0.7632, 0.9459], ["Sr", 0.1948, 0.9596, 0.7925], ["O", 0.9047, 0.7241, 0.5648], ["Sr", 0.2072, 0.5785, 0.9452], ["O", 0.8984, 0.804, 0.8555], ["O", 0.1959, 0.3249, 0.5685], ["O", 0.5528, 0.0435, 0.5631], ["O", 0.7497, 0.3485, 0.673], ["Sr", 0.3681, 0.7075, 0.7679], ["O", 0.0931, 0.2082, 0.781], ["O", 0.7893, 0.7134, 0.6769], ["O", 0.8566, 0.0164, 0.7229], ["O", 0.1392, 0.183, 0.6404], ["O", 0.4093, 0.6133, 0.6846], ["O", 0.2154, 0.3444, 0.7121], ["O", 0.3385, 0.8419, 0.8552], ["O", 0.9042, 0.2429, 0.6266], ["Sr", 0.3146, 0.3044, 0.7555], ["O", 0.9617, 0.2004, 0.9021], ["O", 0.5444, 0.2519, 0.6206], ["O", 0.984, 0.4685, 0.8548], ["O", 0.8383, 0.062, 0.6683], ["O", 0.282, 0.087, 0.5656], ["Ga", 0.6656, 0.9895, 0.5809], ["Sr", 0.1441, 0.3894, 0.8741], ["Sr", 0.549, 0.1105, 0.7715], ["Sr", 0.7386, 0.5694, 0.8725], ["Sr", 0.0208, 0.3484, 0.5895], ["Sr", 0.43, 0.3949, 0.9534], ["O", 0.4526, 0.9826, 0.667], ["Sr", 0.5437, 0.0188, 0.8305], ["Sr", 0.6805, 0.4034, 0.715], ["O", 0.8922, 0.9395, 0.6215], ["Sr", 0.0548, 0.8165, 0.9381], ["Sr", 0.6571, 0.8147, 0.6533], ["O", 0.8622, 0.5875, 0.6194], ["O", 0.5765, 0.0009, 0.9666], ["O", 0.1713, 0.3263, 0.8318], ["Ga", 0.1848, 0.3799, 0.7978], ["Sr", 0.9973, 0.8196, 0.6484], ["O", 0.319, 0.3102, 0.9122], ["Sr", 0.1928, 0.6597, 0.8256], ["Sr", 0.0503, 0.109, 0.6957], ["O", 0.5887, 0.9493, 0.6125], ["O", 0.1276, 0.5072, 0.7892], ["Sr", 0.3136, 0.4488, 0.6465], ["O", 0.1071, 0.6623, 0.673]]}, "structure_after_r2scan": {"lattice_angstrom": [[9.567, 5.524, 0.0], [-9.567, 5.524, 0.0], [0.0, 0.0, 52.836]], "sites_fractional": [["Ga", 0.9901, 0.4938, 0.5326], ["Ga", 0.1763, 0.8537, 0.5323], ["Ga", 0.0006, 0.0022, 0.5243], ["Ga", 0.1797, 0.3407, 0.5338], ["Ga", 0.3268, 0.6834, 0.533], ["Ga", 0.3213, 0.1456, 0.5318], ["Ga", 0.5112, 0.4998, 0.5341], ["Ga", 0.6619, 0.8262, 0.5313], ["Ga", 0.5124, 0.0073, 0.5304], ["Ga", 0.6687, 0.3349, 0.5234], ["Ga", 0.8469, 0.6791, 0.5329], ["Ga", 0.8385, 0.164, 0.533], ["N", 0.1546, 0.6694, 0.5199], ["N", 0.3465, 0.0001, 0.5169], ["N", 0.17, 0.1707, 0.5188], ["N", 0.3439, 0.5134, 0.5216], ["N", 0.5016, 0.8362, 0.5187], ["N", 0.4918, 0.3224, 0.5202], ["N", 0.6741, 0.6669, 0.5195], ["N", 0.8299, 0.9958, 0.5184], ["N", 0.68, 0.1731, 0.5178], ["N", 0.8324, 0.5065, 0.5182], ["N", 0.0087, 0.8409, 0.5172], ["N", 0.0057, 0.3326, 0.5205], ["Ga", 0.165, 0.6672, 0.4829], ["Ga", 0.3346, 0.9992, 0.4812], ["Ga", 0.1687, 0.1696, 0.4815], ["Ga", 0.3354, 0.5033, 0.4838], ["Ga", 0.4992, 0.8329, 0.4822], ["Ga", 0.4962, 0.3321, 0.482], ["Ga", 0.6679, 0.6666, 0.4828], ["Ga", 0.8308, 0.9992, 0.4814], ["Ga", 0.6682, 0.1652, 0.481], ["Ga", 0.8361, 0.5036, 0.4814], ["Ga", 0.0013, 0.8324, 0.481], ["Ga", 0.0011, 0.3332, 0.4832], ["N", 0.0, 0.5, 0.4698], ["N", 0.1667, 0.8333, 0.4698], ["N", 0.0, 0.0, 0.4698], ["N", 0.1667, 0.3333, 0.4698], ["N", 0.3333, 0.6667, 0.4698], ["N", 0.3333, 0.1667, 0.4698], ["N", 0.5, 0.5, 0.4698], ["N", 0.6667, 0.8333, 0.4698], ["N", 0.5, 0.0, 0.4698], ["N", 0.6667, 0.3333, 0.4698], ["N", 0.8333, 0.6667, 0.4698], ["N", 0.8333, 0.1667, 0.4698], ["Ga", 0.0, 0.5, 0.4327], ["Ga", 0.1667, 0.8333, 0.4327], ["Ga", 0.0, 0.0, 0.4327], ["Ga", 0.1667, 0.3333, 0.4327], ["Ga", 0.3333, 0.6667, 0.4327], ["Ga", 0.3333, 0.1667, 0.4327], ["Ga", 0.5, 0.5, 0.4327], ["Ga", 0.6667, 0.8333, 0.4327], ["Ga", 0.5, 0.0, 0.4327], ["Ga", 0.6667, 0.3333, 0.4327], ["Ga", 0.8333, 0.6667, 0.4327], ["Ga", 0.8333, 0.1667, 0.4327], ["N", 0.1667, 0.6667, 0.4206], ["N", 0.3333, 1.0, 0.4206], ["N", 0.1667, 0.1667, 0.4206], ["N", 0.3333, 0.5, 0.4206], ["N", 0.5, 0.8333, 0.4206], ["N", 0.5, 0.3333, 0.4206], ["N", 0.6667, 0.6667, 0.4206], ["N", 0.8333, 1.0, 0.4206], ["N", 0.6667, 0.1667, 0.4206], ["N", 0.8333, 0.5, 0.4206], ["N", 0.0, 0.8333, 0.4206], ["N", 1.0, 0.3333, 0.4206], ["Ga", 0.1667, 0.6667, 0.3836], ["Ga", 0.3333, 1.0, 0.3836], ["Ga", 0.1667, 0.1667, 0.3836], ["Ga", 0.3333, 0.5, 0.3836], ["Ga", 0.5, 0.8333, 0.3836], ["Ga", 0.5, 0.3333, 0.3836], ["Ga", 0.6667, 0.6667, 0.3836], ["Ga", 0.8333, 1.0, 0.3836], ["Ga", 0.6667, 0.1667, 0.3836], ["Ga", 0.8333, 0.5, 0.3836], ["Ga", 0.0, 0.8333, 0.3836], ["Ga", 1.0, 0.3333, 0.3836], ["N", 0.0, 0.5, 0.3714], ["N", 0.1667, 0.8333, 0.3714], ["N", 0.0, 0.0, 0.3714], ["N", 0.1667, 0.3333, 0.3714], ["N", 0.3333, 0.6667, 0.3714], ["N", 0.3333, 0.1667, 0.3714], ["N", 0.5, 0.5, 0.3714], ["N", 0.6667, 0.8333, 0.3714], ["N", 0.5, 0.0, 0.3714], ["N", 0.6667, 0.3333, 0.3714], ["N", 0.8333, 0.6667, 0.3714], ["N", 0.8333, 0.1667, 0.3714], ["Ga", 0.0, 0.5, 0.3344], ["Ga", 0.1667, 0.8333, 0.3344], ["Ga", 0.0, 0.0, 0.3344], ["Ga", 0.1667, 0.3333, 0.3344], ["Ga", 0.3333, 0.6667, 0.3344], ["Ga", 0.3333, 0.1667, 0.3344], ["Ga", 0.5, 0.5, 0.3344], ["Ga", 0.6667, 0.8333, 0.3344], ["Ga", 0.5, 0.0, 0.3344], ["Ga", 0.6667, 0.3333, 0.3344], ["Ga", 0.8333, 0.6667, 0.3344], ["Ga", 0.8333, 0.1667, 0.3344], ["N", 0.1667, 0.6667, 0.3223], ["N", 0.3333, 1.0, 0.3223], ["N", 0.1667, 0.1667, 0.3223], ["N", 0.3333, 0.5, 0.3223], ["N", 0.5, 0.8333, 0.3223], ["N", 0.5, 0.3333, 0.3223], ["N", 0.6667, 0.6667, 0.3223], ["N", 0.8333, 1.0, 0.3223], ["N", 0.6667, 0.1667, 0.3223], ["N", 0.8333, 0.5, 0.3223], ["N", 0.0, 0.8333, 0.3223], ["N", 1.0, 0.3333, 0.3223], ["H", 0.3333, 1.0, 0.303], ["H", 0.1667, 0.1667, 0.303], ["H", 0.3333, 0.5, 0.303], ["H", 0.5, 0.8333, 0.303], ["H", 0.6667, 0.6667, 0.303], ["H", 0.6667, 0.1667, 0.303], ["H", 0.8333, 0.5, 0.303], ["H", 0.0, 0.8333, 0.303], ["H", 1.0, 0.3333, 0.303], ["Ga", 0.9887, 0.4934, 0.9965], ["Ga", 0.1768, 0.8295, 0.9968], ["Ga", 0.9899, 0.0098, 0.9988], ["Ga", 0.1642, 0.3363, 0.9987], ["Ga", 0.3445, 0.6645, 0.9992], ["Ga", 0.3169, 0.1572, 0.9989], ["Ga", 0.4965, 0.499, 0.0098], ["Ga", 0.6583, 0.83, 0.008], ["Ga", 0.5127, 0.0018, 0.9984], ["Ga", 0.6579, 0.3297, 0.9983], ["Ga", 0.8355, 0.6733, 0.9967], ["Ga", 0.8408, 0.1561, 0.9997], ["N", 0.1669, 0.6579, 0.0102], ["N", 0.34, 0.0012, 0.0105], ["N", 0.1579, 0.1675, 0.0124], ["N", 0.329, 0.4966, 0.0144], ["N", 0.4951, 0.8332, 0.0142], ["N", 0.489, 0.3266, 0.0128], ["N", 0.6675, 0.6662, 0.013], ["N", 0.8251, 0.9907, 0.0155], ["N", 0.6765, 0.1712, 0.0112], ["N", 0.8268, 0.5026, 0.0105], ["N", 0.0059, 0.8415, 0.0088], ["N", 0.9965, 0.3318, 0.0113], ["Ga", 0.1657, 0.6648, 0.0475], ["Ga", 0.334, 0.9995, 0.0478], ["Ga", 0.1658, 0.1674, 0.0488], ["Ga", 0.3292, 0.4993, 0.0505], ["Ga", 0.4967, 0.8337, 0.0504], ["Ga", 0.4986, 0.3288, 0.0498], ["Ga", 0.6701, 0.6675, 0.0508], ["Ga", 0.8349, 0.0015, 0.0512], ["Ga", 0.6686, 0.1674, 0.0482], ["Ga", 0.8331, 0.5003, 0.0477], ["Ga", 0.0021, 0.8355, 0.0472], ["Ga", 0.9996, 0.3341, 0.0482], ["N", 0.0, 0.5, 0.0613], ["N", 0.1667, 0.8333, 0.0613], ["N", 0.0, 0.0, 0.0613], ["N", 0.1667, 0.3333, 0.0613], ["N", 0.3333, 0.6667, 0.0613], ["N", 0.3333, 0.1667, 0.0613], ["N", 0.5, 0.5, 0.0613], ["N", 0.6667, 0.8333, 0.0613], ["N", 0.5, 0.0, 0.0613], ["N", 0.6667, 0.3333, 0.0613], ["N", 0.8333, 0.6667, 0.0613], ["N", 0.8333, 0.1667, 0.0613], ["Ga", 0.0, 0.5, 0.0983], ["Ga", 0.1667, 0.8333, 0.0983], ["Ga", 0.0, 0.0, 0.0983], ["Ga", 0.1667, 0.3333, 0.0983], ["Ga", 0.3333, 0.6667, 0.0983], ["Ga", 0.3333, 0.1667, 0.0983], ["Ga", 0.5, 0.5, 0.0983], ["Ga", 0.6667, 0.8333, 0.0983], ["Ga", 0.5, 0.0, 0.0983], ["Ga", 0.6667, 0.3333, 0.0983], ["Ga", 0.8333, 0.6667, 0.0983], ["Ga", 0.8333, 0.1667, 0.0983], ["N", 0.1667, 0.6667, 0.1104], ["N", 0.3333, 1.0, 0.1104], ["N", 0.1667, 0.1667, 0.1104], ["N", 0.3333, 0.5, 0.1104], ["N", 0.5, 0.8333, 0.1104], ["N", 0.5, 0.3333, 0.1104], ["N", 0.6667, 0.6667, 0.1104], ["N", 0.8333, 1.0, 0.1104], ["N", 0.6667, 0.1667, 0.1104], ["N", 0.8333, 0.5, 0.1104], ["N", 0.0, 0.8333, 0.1104], ["N", 1.0, 0.3333, 0.1104], ["Ga", 0.1667, 0.6667, 0.1475], ["Ga", 0.3333, 1.0, 0.1475], ["Ga", 0.1667, 0.1667, 0.1475], ["Ga", 0.3333, 0.5, 0.1475], ["Ga", 0.5, 0.8333, 0.1475], ["Ga", 0.5, 0.3333, 0.1475], ["Ga", 0.6667, 0.6667, 0.1475], ["Ga", 0.8333, 1.0, 0.1475], ["Ga", 0.6667, 0.1667, 0.1475], ["Ga", 0.8333, 0.5, 0.1475], ["Ga", 0.0, 0.8333, 0.1475], ["Ga", 1.0, 0.3333, 0.1475], ["N", 0.0, 0.5, 0.1596], ["N", 0.1667, 0.8333, 0.1596], ["N", 0.0, 0.0, 0.1596], ["N", 0.1667, 0.3333, 0.1596], ["N", 0.3333, 0.6667, 0.1596], ["N", 0.3333, 0.1667, 0.1596], ["N", 0.5, 0.5, 0.1596], ["N", 0.6667, 0.8333, 0.1596], ["N", 0.5, 0.0, 0.1596], ["N", 0.6667, 0.3333, 0.1596], ["N", 0.8333, 0.6667, 0.1596], ["N", 0.8333, 0.1667, 0.1596], ["Ga", 0.0, 0.5, 0.1966], ["Ga", 0.1667, 0.8333, 0.1966], ["Ga", 0.0, 0.0, 0.1966], ["Ga", 0.1667, 0.3333, 0.1966], ["Ga", 0.3333, 0.6667, 0.1966], ["Ga", 0.3333, 0.1667, 0.1966], ["Ga", 0.5, 0.5, 0.1966], ["Ga", 0.6667, 0.8333, 0.1966], ["Ga", 0.5, 0.0, 0.1966], ["Ga", 0.6667, 0.3333, 0.1966], ["Ga", 0.8333, 0.6667, 0.1966], ["Ga", 0.8333, 0.1667, 0.1966], ["N", 0.1667, 0.6667, 0.2087], ["N", 0.3333, 1.0, 0.2087], ["N", 0.1667, 0.1667, 0.2087], ["N", 0.3333, 0.5, 0.2087], ["N", 0.5, 0.8333, 0.2087], ["N", 0.5, 0.3333, 0.2087], ["N", 0.6667, 0.6667, 0.2087], ["N", 0.8333, 1.0, 0.2087], ["N", 0.6667, 0.1667, 0.2087], ["N", 0.8333, 0.5, 0.2087], ["N", 0.0, 0.8333, 0.2087], ["N", 1.0, 0.3333, 0.2087], ["H", 0.3333, 1.0, 0.228], ["H", 0.1667, 0.1667, 0.228], ["H", 0.3333, 0.5, 0.228], ["H", 0.5, 0.8333, 0.228], ["H", 0.6667, 0.6667, 0.228], ["H", 0.6667, 0.1667, 0.228], ["H", 0.8333, 0.5, 0.228], ["H", 0.0, 0.8333, 0.228], ["H", 1.0, 0.3333, 0.228], ["Sr", 0.9243, 0.4319, 0.6462], ["O", 0.7556, 0.235, 0.7974], ["O", 0.4964, 0.4904, 0.7229], ["Sr", 0.8367, 0.4603, 0.8231], ["Ga", 0.8829, 0.7975, 0.8249], ["Sr", 0.965, 0.5313, 0.7588], ["O", 0.7285, 0.6158, 0.8184], ["O", 0.1289, 0.9417, 0.6873], ["Sr", 0.6233, 0.4522, 0.6495], ["O", 0.636, 0.8128, 0.5658], ["O", 0.8069, 0.6253, 0.7424], ["O", 0.3825, 0.5144, 0.785], ["Sr", 0.6906, 0.7495, 0.7176], ["Sr", 0.645, 0.6322, 0.7752], ["O", 0.783, 0.1352, 0.8525], ["O", 0.1709, 0.529, 0.6172], ["O", 0.2967, 0.7265, 0.5655], ["Sr", 0.8385, 0.0291, 0.7646], ["Sr", 0.3386, 0.9483, 0.7082], ["O", 0.8163, 0.7023, 0.9632], ["O", 0.9083, 0.6361, 0.9039], ["Sr", 0.7648, 0.4819, 0.9376], ["O", 0.3193, 0.5936, 0.9038], ["O", 0.0462, 0.7833, 0.8225], ["Sr", 0.6619, 0.3513, 0.5872], ["O", 0.5179, 0.5788, 0.6236], ["O", 0.5479, 0.146, 0.7271], ["Ga", 0.4167, 0.4962, 0.9009], ["Ga", 0.3735, 0.4371, 0.6959], ["Sr", 0.0523, 0.6551, 0.5908], ["O", 0.5586, 0.4914, 0.5668], ["Sr", 0.0783, 0.7759, 0.8717], ["O", 0.8358, 0.1124, 0.5667], ["Sr", 0.409, 0.0609, 0.9452], ["O", 0.9613, 0.4809, 0.9623], ["O", 0.2707, 0.1451, 0.9652], ["Sr", 0.4242, 0.8549, 0.895], ["Sr", 0.7572, 0.1643, 0.7054], ["Sr", 0.3863, 0.5841, 0.5862], ["O", 0.1863, 0.7138, 0.7322], ["Sr", 0.6292, 0.108, 0.6439], ["O", 0.1944, 0.3759, 0.9651], ["Sr", 0.7542, 0.1433, 0.9365], ["Sr", 0.1368, 0.515, 0.7055], ["Ga", 0.9088, 0.0769, 0.6365], ["O", 0.386, 0.2253, 0.7884], ["O", 0.16, 0.8781, 0.6176], ["O", 0.6617, 0.9299, 0.9119], ["O", 0.2115, 0.8154, 0.9635], ["Sr", 0.4398, 0.4045, 0.8235], ["O", 0.3667, 0.9206, 0.7921], ["O", 0.6304, 0.3283, 0.8527], ["Sr", 0.2823, 0.7245, 0.6499], ["Sr", 0.8152, 0.3242, 0.8806], ["Sr", 0.0763, 0.0116, 0.5945], ["O", 0.5828, 0.565, 0.9191], ["O", 0.2529, 0.9405, 0.9081], ["Sr", 0.835, 0.0063, 0.8803], ["O", 0.4446, 0.4651, 0.8679], ["O", 0.8981, 0.4062, 0.7209], ["O", 0.5954, 0.3137, 0.9662], ["Sr", 0.9825, 0.708, 0.7074], ["Sr", 0.9336, 0.178, 0.817], ["Sr", 0.7269, 0.6907, 0.5937], ["O", 0.9184, 0.0895, 0.9717], ["Sr", 0.3056, 0.0923, 0.6521], ["Sr", 0.4351, 0.2119, 0.8863], ["Sr", 0.0997, 0.1903, 0.9364], ["Sr", 0.3788, 0.9661, 0.5939], ["O", 0.6161, 0.8119, 0.7581], ["O", 0.6221, 0.2323, 0.9126], ["O", 0.9219, 0.4457, 0.5649], ["O", 0.4243, 0.6557, 0.9689], ["O", 0.399, 0.3292, 0.6716], ["O", 0.9161, 0.9438, 0.8031], ["Sr", 0.6363, 0.7716, 0.9442], ["Sr", 0.1842, 0.9945, 0.7967], ["O", 0.916, 0.7357, 0.5649], ["Sr", 0.2, 0.5787, 0.9453], ["O", 0.8776, 0.8281, 0.8597], ["O", 0.2053, 0.3375, 0.5676], ["O", 0.5607, 0.0562, 0.5637], ["O", 0.7155, 0.3147, 0.6713], ["Sr", 0.3687, 0.7366, 0.7657], ["O", 0.0848, 0.26, 0.7767], ["O", 0.7579, 0.677, 0.6761], ["O", 0.8528, 0.0082, 0.722], ["O", 0.1045, 0.1498, 0.6364], ["O", 0.3568, 0.5771, 0.677], ["O", 0.1961, 0.3281, 0.7102], ["O", 0.3688, 0.9034, 0.8554], ["O", 0.8695, 0.2102, 0.6243], ["Sr", 0.3024, 0.3228, 0.7534], ["O", 0.9637, 0.2336, 0.904], ["O", 0.4997, 0.1955, 0.618], ["O", 0.0202, 0.5263, 0.8558], ["O", 0.8105, 0.0342, 0.6667], ["O", 0.2278, 0.0107, 0.5586], ["Ga", 0.6615, 0.9786, 0.5806], ["Sr", 0.1533, 0.419, 0.8713], ["Sr", 0.539, 0.1446, 0.7723], ["Sr", 0.7066, 0.5917, 0.8743], ["Sr", 0.011, 0.3226, 0.589], ["Sr", 0.4258, 0.3977, 0.9541], ["O", 0.4195, 0.9529, 0.6668], ["Sr", 0.5701, 0.0908, 0.8328], ["Sr", 0.661, 0.3959, 0.7125], ["O", 0.8571, 0.8999, 0.6214], ["Sr", 0.0435, 0.8098, 0.9359], ["Sr", 0.6372, 0.7844, 0.6507], ["O", 0.8249, 0.5405, 0.6175], ["O", 0.5692, 0.999, 0.9662], ["O", 0.1828, 0.3604, 0.8283], ["Ga", 0.1921, 0.4239, 0.7952], ["Sr", 0.9728, 0.7852, 0.6499], ["O", 0.3175, 0.3126, 0.9136], ["Sr", 0.2283, 0.7276, 0.824], ["Sr", 0.035, 0.0958, 0.6927], ["O", 0.5704, 0.9208, 0.6109], ["O", 0.1412, 0.5571, 0.7897], ["Sr", 0.2845, 0.4087, 0.6404], ["O", 0.0686, 0.6315, 0.6713]]}, "definitions": "The barrier for holes is the channel's valence edge less the insulator's, and that for electrons is the insulator's conduction edge less the channel's. By our own rule, the glass's valence edge passes over one filled level for every 20 anions, which in oxides usually puts it 0.2 to 0.7 eV under the highest, and with nitrogen can put it further. Its conduction edge passes over up to as many empty levels that are spread over fewer than ten atoms.", "run_times": ["r²SCAN and HSE06 on the channel's crystal (4 atoms): 11 s on 16 vCPUs (Intel Xeon).", "melt, quench and vibrations of the glass with PET-MAD, 6 runs (113 atoms): 2,013 to 2,637 s each on 4 vCPUs (AMD EPYC).", "r²SCAN relaxation of the glass in the DFT code, 6 runs (113 atoms): 392 to 1,132 s each on 16 vCPUs (Intel Xeon).", "levels of the glass in the DFT code, once with HSE06 and twice with dielectric-dependent PBE0, 6 runs (113 atoms): 566 to 2,384 s each on 16 vCPUs (Intel Xeon).", "melt and quench of the insulator on the channel with PET-MAD, 10 runs (290 atoms): 1,496 to 3,274 s each on 16 vCPUs (AMD EPYC).", "r²SCAN relaxation of the stack in the DFT code, 10 runs (380 atoms): 614 to 1,552 s each on 16 vCPUs (Intel Xeon)."]}